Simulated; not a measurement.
{"material": "Pm-3m ErMg(110) on Pnma Cr₃C₂(001)", "family": "joints between two conductors", "design": {"substrate": "Cr3C2", "film": "ErMg", "fit": 1}, "method": "One abrupt interface between two stoichiometric slabs in vacuum, at 0 K, with the film strained to the substrate. Indices are on the axes of each space group's standard setting. Each crystal was relaxed beforehand in r²SCAN+rVV10 in VASP. The learned potential PET-MAD ranked its faces and endings, and with D3 chose the arrangement, and but for magnetic metals and some other magnets set the film's thinning and inner displacements and each slab's far face, which DFT holds as they are. r²SCAN+rVV10 in our DFT code (PAW, 480 eV, dipole correction) relaxed up to 6 Å on each side of the interface, and the same atoms of each slab alone, for up to three pairs of endings. The values are those of the pair with the highest work of separation less the cost of its two cuts, which is the potential's less what the bare slabs gain in DFT.", "check_against_measurements": {"summary": "The works were compared with published values for 30 pairs. The 6 pairs of solid elements, whose values rest on estimated surface energies, were 0.27 J/m² off (root mean square), but the 24 of a metal on a carbide, nitride or boride, mostly measured as liquid drops and then raised by 28% (the median by which the solid metals' calculated surface energies exceed their liquids' measured surface tensions), were 1.3 J/m² too high on average, and their differences hardly beat predicting none (1.15 against 1.26 J/m²). The work functions of 41 faces, nearly all of elements, were 0.31 eV off, and 0.11 eV too low on average. Works between other compounds, and the distance, are unchecked. About a fifth of the library was added after this comparison: most of its magnets, ordered alloys and semimetals, every crystal of over 24 atoms, and those with Pr, Nd or a noble gas.", "properties": {"work of separation": {"bar": "missed, with an error in a change of 1.18 J/m², against a bar of 0.45 and 1.44 for predicting no change", "least_change_taken_as_resolved": "1.45 J/m²"}, "contact potential": {"bar": "missed, with an error in a change of 0.41 eV, against a bar of 0.30 and 0.82 for predicting no change", "least_change_taken_as_resolved": "0.45 eV"}}}, "known_limit": "Where our DFT code holds a lanthanide's 4f shell in the core, it uses pslibrary's PAW files with an added f projector. That projector was set by agreement with VASP, so a repeat in VASP isn't wholly independent.", "warnings": ["Cr₃C₂ is taken to have no magnetic order, and so has no spin here, whether or not r²SCAN would give it a moment.", "The 4f electrons of Er are held in the core, as for a trivalent atom, by pslibrary's PAW files with an added f projector that was set by agreement with VASP.", "Nothing tests how far the two crystals would react in time, or whether this interface could be grown. Other faces, endings or oxygen contents can give very different values."], "substrate": {"formula": "Cr3C2", "space_group": "Pnma", "lattice_lengths_A": [5.432, 2.79, 11.383], "face": "(001)", "cells_in_the_ending": 1, "outer_planes_before_relaxing": "Cr, CrC at 0.4 Å, CrC at 1.8 Å, Cr at 2.2 Å", "on_the_relaxed_bare_face": "each element's outermost atom lies at a depth of 0.0 Å for Cr and 0.4 Å for C", "bare_work_function_eV": 4.78}, "film": {"formula": "ErMg", "space_group": "Pm-3m", "lattice_lengths_A": [3.749, 3.749, 3.749], "face": "(110)", "cells_in_the_ending": 1, "outer_planes_before_relaxing": "ErMg, ErMg at 2.7 Å", "on_the_relaxed_bare_face": "each element's outermost atom lies at a depth of 0.0 Å for Mg and 0.4 Å for Er", "note": "The lattice lengths are the unstrained crystal's, and the bare levels the strained film's.", "bare_work_function_eV": 3.8}, "fit": "3 cells of ErMg(110) on 4 of Cr₃C₂(001), with [1-10] along [100], in 60.6 Å² and 110 atoms; the film is strained by +2.5% and −0.8% in the plane and +0.3% along its normal", "values": {"work_of_separation_J_per_m2": 3.4, "shortest_distance_across_A": 2.45, "contact_potential_eV": -0.98}, "standard_errors": {}, "definitions": {"work_of_separation_J_per_m2": "The energy to part the interface into two relaxed slabs, with the film still strained.", "shortest_distance_across_A": "The shortest distance between an atom of the substrate and one of the film.", "contact_potential_eV": "The film's work function less the substrate's, on the bare faces that join."}, "search": ["the learned potential PET-MAD, with D3's dispersion, relaxed 32 placings of 2 pairs of endings, and has a work of separation of 3.52 J/m² for this one", "Cr₃C₂ ends, before relaxing and in one cell of its face, in Cr, CrC at 0.4 Å, CrC at 1.8 Å, Cr at 2.2 Å", "ErMg ends, before relaxing and in one cell of its face, in ErMg, ErMg at 2.7 Å", "the potential has no spin, and was given Y in place of Er"], "other_endings": ["in the same DFT with Cr₃C₂ ending in CrC, CrC at 0.9 Å, Cr at 2.3 Å, CrC at 2.7 Å, which ranks 0.45 J/m² behind: contact potential −0.49 eV and work of separation 2.96 J/m², with a bare work function of 4.30 eV for Cr₃C₂ and Er–C nearest across (its joined cell's furthest atom, of C, moved 0.39 Å)"], "bonding": "shortest distance across 2.45 Å (Er–C, the film's atom first); contacts within 1.17 times their covalent radii and 0.7 Å of both atoms' shortest: Er–C 8.2 per nm² at 2.45–2.62 Å, Mg–Cr 11.5 per nm² at 2.65–2.86 Å, Er–Cr 14.8 per nm² at 2.76–3.05 Å", "structure": {"cell_A": [[0.0, 5.432, 0.0], [-11.159, 0.0, 0.0], [0.0, 0.0, 35.84]], "symbols": "C Cr Cr C Cr Cr C C Cr Cr C Cr Cr C Cr Cr C C Cr Cr C Cr Cr C Cr Cr C C Cr Cr C Cr Cr C Cr Cr C C Cr Cr C Cr Cr C Cr Cr C C Cr Cr C Cr Cr C Cr Cr C C Cr Cr C Cr Cr C Cr Cr C C Cr Cr C Cr Cr C Cr Cr C C Cr Cr Er Mg Er Mg Er Mg Er Mg Er Mg Er Mg Er Mg Er Mg Er Mg Er Mg Er Mg Er Mg Er Mg Er Mg Er Mg", "substrate_atoms": 80, "positions_from_the_learned_potential_A": [[-6.28, 3.15, 6.51], [-7.68, 1.8, 6.67], [-7.67, 4.4, 7.05], [-6.28, 0.46, 7.24], [-6.28, 2.8, 8.59], [-7.67, 0.76, 8.81], [-7.67, 4.19, 9.04], [-6.28, 1.32, 10.17], [-6.28, 4.73, 10.39], [-7.67, 2.66, 10.77], [-7.67, 4.88, 11.92], [-6.26, 1.02, 12.19], [-6.27, 3.7, 12.71], [-7.67, 2.14, 13.03], [-7.67, 5.42, 14.08], [-6.29, 2.07, 14.59], [-6.29, 4.09, 14.7], [-7.67, 1.57, 15.96], [-7.67, 3.6, 16.04], [-6.28, 0.15, 16.19], [-3.49, 3.15, 6.51], [-4.89, 1.8, 6.67], [-4.88, 4.4, 7.05], [-3.49, 0.46, 7.24], [-3.49, 2.8, 8.59], [-4.89, 0.76, 8.81], [-4.88, 4.19, 9.04], [-3.49, 1.32, 10.17], [-3.49, 4.73, 10.39], [-4.88, 2.66, 10.77], [-4.87, 4.86, 11.92], [-3.48, 1.02, 12.2], [-3.48, 3.65, 12.74], [-4.87, 2.12, 13.06], [-4.87, 5.4, 14.1], [-3.44, 2.01, 14.68], [-3.49, 4.0, 14.74], [-4.88, 1.47, 15.94], [-4.95, 3.52, 16.01], [-3.5, 5.39, 16.24], [-0.7, 3.15, 6.51], [-2.1, 1.8, 6.67], [-2.1, 4.4, 7.05], [-0.7, 0.46, 7.24], [-0.7, 2.8, 8.59], [-2.1, 0.76, 8.81], [-2.09, 4.19, 9.04], [-0.7, 1.32, 10.17], [-0.7, 4.73, 10.39], [-2.09, 2.66, 10.77], [-2.09, 4.84, 11.93], [-0.7, 1.01, 12.21], [-0.7, 3.65, 12.74], [-2.09, 2.1, 13.11], [-2.1, 5.35, 14.12], [-0.75, 2.01, 14.68], [-0.7, 4.0, 14.74], [-2.09, 1.47, 16.22], [-2.09, 3.49, 16.08], [-0.68, 5.39, 16.24], [-9.07, 3.15, 6.51], [-10.47, 1.8, 6.67], [-10.46, 4.4, 7.05], [-9.07, 0.46, 7.24], [-9.07, 2.8, 8.59], [-10.46, 0.76, 8.81], [-10.46, 4.19, 9.04], [-9.07, 1.32, 10.17], [-9.07, 4.73, 10.39], [-10.46, 2.66, 10.77], [-10.47, 4.86, 11.92], [-9.08, 1.03, 12.19], [-9.08, 3.7, 12.71], [-10.47, 2.13, 13.06], [-10.48, 5.4, 14.11], [-9.06, 2.07, 14.59], [-9.06, 4.09, 14.7], [-10.46, 1.47, 15.93], [-10.39, 3.51, 16.01], [-9.06, 0.15, 16.18], [-3.95, 2.13, 29.15], [-5.82, 4.84, 29.33], [-3.96, 4.85, 26.63], [-5.81, 2.14, 26.53], [-3.95, 2.14, 23.88], [-5.81, 4.85, 23.88], [-3.95, 4.86, 21.28], [-5.76, 2.15, 21.08], [-3.86, 2.03, 18.16], [-5.69, 4.6, 18.54], [-7.67, 2.13, 29.15], [-9.54, 4.84, 29.33], [-7.68, 4.85, 26.63], [-9.53, 2.14, 26.53], [-7.67, 2.14, 23.88], [-9.53, 4.85, 23.88], [-7.68, 4.85, 21.23], [-9.58, 2.15, 21.08], [-7.67, 1.87, 18.37], [-9.66, 4.6, 18.54], [-0.23, 2.13, 29.15], [-2.1, 4.84, 29.33], [-0.24, 4.85, 26.63], [-2.09, 2.14, 26.53], [-0.23, 2.14, 23.88], [-2.09, 4.85, 23.88], [-0.25, 4.86, 21.28], [-2.09, 2.15, 21.07], [-0.33, 2.03, 18.16], [-2.1, 4.72, 18.6]], "relaxed_positions_A": [[-6.28, 3.15, 6.51], [-7.68, 1.8, 6.67], [-7.67, 4.4, 7.05], [-6.28, 0.46, 7.24], [-6.28, 2.8, 8.59], [-7.67, 0.76, 8.81], [-7.67, 4.19, 9.04], [-6.28, 1.32, 10.17], [-6.28, 4.73, 10.39], [-7.67, 2.66, 10.77], [-7.67, 4.92, 11.92], [-6.27, 1.03, 12.19], [-6.28, 3.74, 12.71], [-7.67, 2.19, 13.02], [-7.67, 5.47, 14.11], [-6.28, 2.11, 14.55], [-6.3, 4.11, 14.72], [-7.67, 1.56, 15.9], [-7.67, 3.59, 16.04], [-6.28, 0.18, 16.2], [-3.49, 3.15, 6.51], [-4.89, 1.8, 6.67], [-4.88, 4.4, 7.05], [-3.49, 0.46, 7.24], [-3.49, 2.8, 8.59], [-4.89, 0.76, 8.81], [-4.88, 4.19, 9.04], [-3.49, 1.32, 10.17], [-3.49, 4.73, 10.39], [-4.88, 2.66, 10.77], [-4.88, 4.9, 11.92], [-3.48, 1.02, 12.21], [-3.49, 3.7, 12.74], [-4.87, 2.17, 13.04], [-4.87, 5.44, 14.13], [-3.46, 2.05, 14.65], [-3.5, 4.04, 14.73], [-4.85, 1.4, 15.86], [-4.95, 3.51, 16.02], [-3.48, 5.39, 16.23], [-0.7, 3.15, 6.51], [-2.1, 1.8, 6.67], [-2.1, 4.4, 7.05], [-0.7, 0.46, 7.24], [-0.7, 2.8, 8.59], [-2.1, 0.76, 8.81], [-2.09, 4.19, 9.04], [-0.7, 1.32, 10.17], [-0.7, 4.73, 10.39], [-2.09, 2.66, 10.77], [-2.09, 4.87, 11.92], [-0.7, 1.02, 12.21], [-0.7, 3.7, 12.74], [-2.09, 2.13, 13.09], [-2.09, 5.4, 14.12], [-0.73, 2.05, 14.65], [-0.69, 4.04, 14.73], [-2.09, 1.44, 16.17], [-2.09, 3.49, 16.05], [-0.71, 5.39, 16.23], [-9.07, 3.15, 6.51], [-10.47, 1.8, 6.67], [-10.46, 4.4, 7.05], [-9.07, 0.46, 7.24], [-9.07, 2.8, 8.59], [-10.46, 0.76, 8.81], [-10.46, 4.19, 9.04], [-9.07, 1.32, 10.17], [-9.07, 4.73, 10.39], [-10.46, 2.66, 10.77], [-10.47, 4.9, 11.92], [-9.08, 1.03, 12.19], [-9.07, 3.74, 12.71], [-10.48, 2.17, 13.04], [-10.47, 5.44, 14.13], [-9.07, 2.11, 14.55], [-9.05, 4.11, 14.72], [-10.5, 1.4, 15.86], [-10.39, 3.51, 16.02], [-9.06, 0.18, 16.2], [-3.96, 2.08, 29.07], [-5.82, 4.79, 29.26], [-3.96, 4.8, 26.55], [-5.81, 2.09, 26.45], [-3.95, 2.09, 23.8], [-5.81, 4.8, 23.8], [-3.94, 4.84, 21.25], [-5.75, 2.13, 21.02], [-3.83, 2.0, 18.06], [-5.67, 4.58, 18.57], [-7.68, 2.08, 29.07], [-9.54, 4.79, 29.26], [-7.68, 4.8, 26.55], [-9.53, 2.09, 26.45], [-7.67, 2.09, 23.8], [-9.53, 4.8, 23.8], [-7.67, 4.83, 21.21], [-9.6, 2.13, 21.02], [-7.67, 1.86, 18.34], [-9.68, 4.58, 18.57], [-0.24, 2.08, 29.07], [-2.1, 4.79, 29.26], [-0.24, 4.8, 26.55], [-2.09, 2.09, 26.45], [-0.24, 2.09, 23.8], [-2.09, 4.8, 23.8], [-0.25, 4.83, 21.25], [-2.1, 2.13, 21.0], [-0.36, 2.0, 18.06], [-2.09, 4.66, 18.61]], "largest_force_eV_per_A": 0.05}, "run_times": ["structure search with the learned potential PET-MAD and D3 (110 atoms): 200 s on 16 vCPUs (AMD EPYC).", "r²SCAN+rVV10 relaxation of a slab in our DFT code, 5 runs (30 to 110 atoms): 35 to 518 s each on 16 vCPUs (AMD EPYC, Intel Xeon).", "r²SCAN+rVV10 single point of a slab in our DFT code, 5 runs (30 to 110 atoms): 19 to 246 s each on 16 vCPUs (AMD EPYC, Intel Xeon)."]}